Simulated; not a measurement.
{"formula": "Sr2SnO2Se2", "space_group": "C2/m", "property": "Seebeck coefficient against doping and temperature", "of": {"carriers": "electrons"}, "method": {"name": "Boltzmann equation at a constant relaxation time, on HSE06's bands with spin–orbit coupling, as our own script fitted them to its levels and r²SCAN's", "program": "The DFT code and BoltzTraP2 26.3.1", "known_error": "In our only tests with gaps over 1 eV in r²SCAN, on three oxides and TiCoSb, whose gaps reach 2.2 eV, it fell short of all 14 measured coefficients, typically by a third."}, "notes": ["BoltzTraP2 interpolated the bands from 586 k-points that symmetry leaves distinct, and misses further points near the edges by about 1 meV.", "Each mass is that of one parabolic band with as many electrons and the same conductivity or Seebeck coefficient.", "The values without an axis are for grains of all orientations side by side. In so low a symmetry the axes are the conductivity's principal ones, which are found anew at each doping and temperature.", "While one sign of carrier conducts, the coefficient depends on how the relaxation time changes with energy, and not on its length. The second set of values has scattering in proportion to the density of states, which in doped crystals missed measurements by more, nearly always falling short, and sometimes had the wrong sign.", "Doping only moves the Fermi level in the static crystal's bands, which is crude at 10²¹ per cm³. Phonon drag and polarons are left out, and whether the crystal can be so doped or so heated isn't calculated.", "The remaining notes are on the crystal's structure and ground state.", "The gap in r²SCAN is typically 20 to 30% too narrow, by our tests."], "caution": "Some of these results are doubtful; see the notes after them.", "structure": {"cell": {"a": 12.192, "b": 3.949, "c": 7.311, "beta": 121.05}, "sites": [["Sr", "4i", 0.1924, 0, 0.7427], ["Sn", "2a", 0, 0, 0], ["O", "4i", 0.1818, 0, 0.0746], ["Se", "4i", 0.4458, 0, 0.6969]], "relaxed_in": "r²SCAN", "starting_structure": "a calculated one from the Alexandria database"}, "values": {"net_doping_per_cm3": [1e+18, 1e+19, 1e+20, 1e+21], "seebeck_coefficient_microvolt_per_K": {"300 K": [-395, -229, -156, -72], "600 K": [-630, -436, -266, -125], "900 K": [-720, -523, -332, -160]}, "seebeck_coefficient_with_scattering_by_density_of_states_microvolt_per_K": {"300 K": [-296, -118, 27, -35], "600 K": [-454, -258, -80, -34], "900 K": [-547, -350, -162, -65]}, "seebeck_coefficient_by_axis_microvolt_per_K": {"best conducting": {"300 K": [-407, -242, -171, -80], "600 K": [-652, -458, -286, -139], "900 K": [-741, -543, -351, -174]}, "second": {"300 K": [-387, -218, -142, -64], "600 K": [-608, -415, -246, -104], "900 K": [-693, -495, -304, -130]}, "third": {"300 K": [-379, -209, -127, -38], "600 K": [-580, -386, -216, -79], "900 K": [-664, -467, -277, -114]}}, "conductivity_over_relaxation_time_1e18_per_ohm_m_s": {"300 K": [0.075, 0.66, 3.9, 24], "600 K": [0.035, 0.34, 3.0, 23], "900 K": [0.027, 0.27, 2.6, 23]}, "conductivity_over_relaxation_time_by_axis_1e18_per_ohm_m_s": {"best conducting": {"300 K": [0.11, 1.0, 6.5, 46], "600 K": [0.06, 0.59, 5.4, 47], "900 K": [0.051, 0.51, 5.0, 47]}, "second": {"300 K": [0.077, 0.68, 3.7, 20], "600 K": [0.032, 0.31, 2.7, 18], "900 K": [0.022, 0.22, 2.1, 16]}, "third": {"300 K": [0.037, 0.31, 1.6, 6.1], "600 K": [0.013, 0.13, 1.0, 5.4], "900 K": [0.0078, 0.078, 0.71, 4.7]}}, "fermi_level_above_the_conduction_band_bottom_eV": {"300 K": [-0.04, 0.02, 0.1, 0.22], "600 K": [-0.21, -0.09, 0.04, 0.21], "900 K": [-0.4, -0.22, -0.04, 0.18]}, "conductivity_mass_in_electron_masses": {"300 K": [0.38, 0.42, 0.71, 1.2], "600 K": [0.8, 0.82, 0.93, 1.2], "900 K": [1.0, 1.0, 1.1, 1.2]}, "seebeck_mass_in_electron_masses": {"300 K": [0.47, 0.57, 1.4, 2.5], "600 K": [1.4, 1.5, 1.8, 2.4], "900 K": [1.9, 1.9, 2.0, 2.2]}, "highest_power_factor_over_relaxation_time_1e10_W_per_m_K2_s": {"300 K": 14, "600 K": 37, "900 K": 58}, "doping_at_that_power_factor_per_cm3": {"300 K": 5e+20, "600 K": 8e+20, "900 K": 1e+21}, "seebeck_coefficient_at_that_power_factor_microvolt_per_K": {"300 K": -106, "600 K": -137, "900 K": -160}, "gap_of_these_bands_eV": 2.72}, "ground_state": {"method": "r²SCAN", "program": "dft", "energy_above_hull_meV_per_atom": 62, "magnetic_order": "none"}, "notes_on_the_results": {"notes": ["The bands are r²SCAN's, corrected by a fit to HSE06's own levels at 69 k-points. Near the edges the fit misses a point that is left out of it by about 8 meV, on average.", "The bands have a gap of 2.72 eV, against a gap of 2.29 eV in r²SCAN with spin–orbit coupling.", "Within 0.3 eV of their bottom, the conduction bands have minima at Γ (one valley), at the zone-boundary point k = (0.5, 0.5, 0) (2 valleys, 0.12 eV higher) and at the zone-boundary point k = (1, 0, 0) (one valley, 0.26 eV higher). Here k is in the reciprocal axes of the conventional cell. Near the valence band's top the fit misses one of HSE06's own levels by 51 meV. Valleys with a barrier of under 15 meV between them count as one.", "The highest power factor is sought among the dopings of 10¹⁷ to 10²¹ per cm³ that give the coefficient the carriers' own sign, and leave the Fermi level within 0.5 eV of the gap. At 900 K it is still rising at one of those limits."]}, "run_times": {"this_property": ["r²SCAN+SOC single point with band energies, 8 runs (7 atoms, 72 k-points): from 6 s (bands at 24 k-points) to 27 s (bands at 131 k-points) on 16 vCPUs (Intel Xeon), summing to 2.4 min.", "Gaussian-process model of a hybrid's correction to the bands, 4 runs: 2 to 3 s each on 4 vCPUs (Intel Xeon), summing to 10 s.", "HSE06+SOC single point with band energies, 3 runs (7 atoms, 36 k-points, light settings): from 43 s to 81 s (both of those: bands at 17 k-points) on 16 vCPUs (Intel Xeon), summing to 3.0 min.", "BoltzTraP2, band interpolation and Boltzmann transport (7 atoms, 6 bands, 586 irreducible k-points): 8 s on 4 vCPUs (Intel Xeon).", "BoltzTraP2, band interpolation and search for valleys (7 atoms, 6 bands, 586 irreducible k-points): 6 s on 4 vCPUs (Intel Xeon).", "Together these used 88 vCPU-minutes."]}}